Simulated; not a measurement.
{"material": "Pt₃Sn(111) on TiC(001) (rock salt structure)", "family": "metal films on ceramics with which they would react", "design": {"metal": "Pt3Sn(111)", "substrate": "TiC(001)"}, "interface": "Pt₃Sn(111) on TiC(001) (rock salt structure)", "metal_structure": "L1₂", "model": "A clean film on a clean face, at 0 K. It is strained to a common cell with at least six of its atoms to a layer, and never to a smaller one or a multiple of that, even where the two lattices match, so it usually meets the face at many different sites. The work of adhesion is the work to part them, or twice the metal's surface energy if that is less. The contact angle follows from it by the Young–Dupré equation.", "method": "r²SCAN+rVV10 with PAW at 450 eV, in the DFT code. The learned potential PET-MAD searched for the face's reconstruction and the film's placing, and DFT relaxed the lowest that it found, with the ceramic's lower half held and the film's outer layers rigid. There is no dipole correction. Each material's crystal and surface energy, and an insulator's band edges, were calculated once beforehand, and aren't among this design's timed runs.", "check_against_measurements": {"summary": "This method failed its check. On 45 pairs that would react, changes in the work of adhesion were 1.3 J/m² from those of liquid drops, mostly read at second hand, where 0.45 was allowed and predicting none gives 0.94. Under half of the large changes had the right sign. The drops' works were divided by 0.78, for temperature. A real drop lies on the products of its reaction, while this film lies on the unreacted crystal. The angle was not scored, and the height and any barrier are unchecked.", "properties": {}}, "warnings": ["The film is perfectly ordered, and none of its elements is let gather at a face. Its contact angle is only formal."], "work_of_adhesion_J_per_m2": 2.48, "work_to_part_J_per_m2": 2.48, "work_to_part_before_sides_relax_J_per_m2": 3.31, "work_to_part_by_PET_MAD_J_per_m2": 1.87, "given_back_as_sides_relax_J_per_m2": {"film": 0.78, "ceramic": 0.05}, "contact_angle_degrees": 63, "metal_surface_energy_J_per_m2": 1.71, "ceramic_surface_energy_mean_of_both_faces_J_per_m2": 2.1, "first_layer_above_highest_ceramic_atom_angstrom": 2.13, "first_layer_to_nearest_ceramic_atom": {"Pt–C": {"least_angstrom": 2.06, "mean_angstrom": 2.38, "film_atoms": 15, "film_atoms_near_the_least": 11, "near_means_within_angstrom": 0.35}, "Pt–Ti": {"least_angstrom": 2.6, "mean_angstrom": 2.77, "film_atoms": 15, "film_atoms_near_the_least": 15, "near_means_within_angstrom": 0.35}, "Sn–C": {"least_angstrom": 2.31, "mean_angstrom": 2.66, "film_atoms": 5, "film_atoms_near_the_least": 3, "near_means_within_angstrom": 0.35}, "Sn–Ti": {"least_angstrom": 2.88, "mean_angstrom": 2.94, "film_atoms": 5, "film_atoms_near_the_least": 5, "near_means_within_angstrom": 0.35}}, "in_the_top_angstrom_of_a_cell_of_the_bare_face": "1 C and 1 Ti", "area_angstrom2": 140.0, "film_principal_strains": [0.0223, -0.0162], "angle_as_laid_between_film_shortest_in_plane_bond_and_face_shortest_repeat_degrees": 12.5, "k_mesh": [3, 2, 1], "crystals": ["Pt₃Sn is indexed in Pm-3m, with a = 4.010 Å, as DFT relaxed it. It started from the Crystallography Open Database's entry 1523555, which PET-MAD relaxed first."], "structure_relaxed_by_PET_MAD": {"cell_angstrom": [[3.055, 9.166, 0.0], [-15.277, 0.0, 0.0], [0.0, 0.0, 26.894]], "elements": ["C", "C", "C", "C", "C", "C", "C", "C", "C", "C", "C", "C", "C", "C", "C", "Ti", "Ti", "Ti", "Ti", "Ti", "Ti", "Ti", "Ti", "Ti", "Ti", "Ti", "Ti", "Ti", "Ti", "Ti", "C", "C", "C", "C", "C", "C", "C", "C", "C", "C", "C", "C", "C", "C", "C", "Ti", "Ti", "Ti", "Ti", "Ti", "Ti", "Ti", "Ti", "Ti", "Ti", "Ti", "Ti", "Ti", "Ti", "Ti", "C", "C", "C", "C", "C", "C", "C", "C", "C", "C", "C", "C", "C", "C", "C", "Ti", "Ti", "Ti", "Ti", "Ti", "Ti", "Ti", "Ti", "Ti", "Ti", "Ti", "Ti", "Ti", "Ti", "Ti", "C", "C", "C", "C", "C", "C", "C", "C", "C", "C", "C", "C", "C", "C", "C", "Ti", "Ti", "Ti", "Ti", "Ti", "Ti", "Ti", "Ti", "Ti", "Ti", "Ti", "Ti", "Ti", "Ti", "Ti", "Pt", "Pt", "Pt", "Pt", "Pt", "Pt", "Pt", "Pt", "Pt", "Pt", "Pt", "Pt", "Pt", "Pt", "Pt", "Sn", "Sn", "Sn", "Sn", "Sn", "Pt", "Pt", "Pt", "Pt", "Pt", "Pt", "Pt", "Pt", "Pt", "Pt", "Pt", "Pt", "Pt", "Pt", "Pt", "Sn", "Sn", "Sn", "Sn", "Sn", "Pt", "Pt", "Pt", "Pt", "Pt", "Pt", "Pt", "Pt", "Pt", "Pt", "Pt", "Pt", "Pt", "Pt", "Pt", "Sn", "Sn", "Sn", "Sn", "Sn", "Pt", "Pt", "Pt", "Pt", "Pt", "Pt", "Pt", "Pt", "Pt", "Pt", "Pt", "Pt", "Pt", "Pt", "Pt", "Sn", "Sn", "Sn", "Sn", "Sn"], "positions_angstrom": [[-10.693, 1.527, 5.5], [-10.693, 4.582, 5.5], [-10.693, 7.637, 5.5], [-7.638, 1.527, 5.5], [-7.638, 4.582, 5.5], [-7.638, 7.637, 5.5], [-4.583, 1.527, 5.5], [-4.583, 4.582, 5.5], [-4.583, 7.637, 5.5], [-1.527, 1.527, 5.5], [-1.527, 4.582, 5.5], [-1.527, 7.637, 5.5], [-13.749, 1.527, 5.5], [-13.749, 4.582, 5.5], [1.528, 7.637, 5.5], [-9.166, 9.166, 5.599], [-12.221, 3.055, 5.599], [-12.221, 6.11, 5.599], [-6.11, 9.166, 5.599], [-9.166, 3.055, 5.599], [-9.166, 6.11, 5.599], [-3.055, 9.166, 5.599], [-6.11, 3.055, 5.599], [-6.11, 6.11, 5.599], [0.0, 9.166, 5.599], [-3.055, 3.055, 5.599], [-3.055, 6.11, 5.599], [-12.221, 9.166, 5.599], [0.0, 3.055, 5.599], [0.0, 6.11, 5.599], [-12.221, 0.0, 7.687], [-12.221, 3.055, 7.687], [-12.221, 6.111, 7.687], [-9.166, 0.0, 7.687], [-9.166, 3.055, 7.687], [-9.166, 6.111, 7.687], [-6.111, 0.0, 7.687], [-6.111, 3.055, 7.687], [-6.111, 6.111, 7.687], [-3.055, 0.0, 7.687], [-3.055, 3.055, 7.687], [-3.055, 6.111, 7.687], [0.0, 0.0, 7.687], [0.0, 3.055, 7.687], [0.0, 6.111, 7.687], [-10.694, 1.528, 7.687], [-10.694, 4.583, 7.687], [-10.694, 7.638, 7.687], [-7.638, 1.528, 7.687], [-7.638, 4.583, 7.687], [-7.638, 7.638, 7.687], [-4.583, 1.528, 7.687], [-4.583, 4.583, 7.687], [-4.583, 7.638, 7.687], [-1.528, 1.528, 7.687], [-1.528, 4.583, 7.687], [-1.528, 7.638, 7.687], [-13.749, 1.528, 7.687], [1.528, 4.583, 7.687], [1.528, 7.638, 7.687], [-10.688, 1.529, 9.824], [-10.684, 4.591, 9.872], [-10.689, 7.635, 9.905], [-7.633, 1.53, 9.881], [-7.64, 4.583, 9.901], [-7.639, 7.633, 9.843], [-4.592, 1.522, 9.855], [-4.583, 4.574, 9.844], [-4.579, 7.634, 9.843], [-1.516, 1.517, 9.869], [-1.522, 4.578, 9.829], [-1.537, 7.64, 9.829], [-13.754, 1.525, 9.868], [1.523, 4.585, 9.848], [1.529, 7.64, 9.833], [-12.227, -0.003, 9.835], [-12.227, 3.069, 9.833], [-12.219, 6.117, 9.843], [-9.147, 0.002, 9.808], [-9.15, 3.063, 9.848], [-9.155, 6.119, 9.85], [-6.117, -0.001, 9.842], [-6.114, 3.055, 9.835], [-6.107, 6.1, 9.845], [-3.065, 0.009, 9.838], [-3.046, 3.045, 9.841], [-3.058, 6.106, 9.823], [-0.006, -0.005, 9.85], [-0.002, 3.061, 9.832], [-0.005, 6.112, 9.794], [-12.21, 0.035, 12.029], [-12.247, 3.081, 12.003], [-12.252, 6.111, 12.032], [-9.145, -0.022, 11.978], [-9.182, 3.045, 12.064], [-9.141, 6.135, 12.178], [-6.121, -0.025, 12.058], [-6.072, 3.049, 12.04], [-6.059, 6.104, 12.018], [-3.094, 0.006, 11.995], [-3.025, 3.035, 11.958], [-3.044, 6.081, 11.982], [-0.038, -0.007, 12.107], [-0.009, 3.086, 12.053], [-0.024, 6.145, 11.94], [-10.671, 1.516, 11.855], [-10.714, 4.566, 11.93], [-10.688, 7.634, 12.021], [-7.636, 1.53, 12.008], [-7.613, 4.594, 12.03], [-7.611, 7.684, 11.898], [-4.6, 1.537, 11.928], [-4.562, 4.563, 11.914], [-4.576, 7.628, 11.916], [-1.523, 1.512, 11.965], [-1.513, 4.598, 11.893], [-1.538, 7.616, 11.892], [-13.728, 1.547, 11.919], [-13.788, 4.607, 11.944], [1.483, 7.612, 11.878], [-2.62, 15.203, 14.092], [-15.689, 9.179, 14.068], [-10.67, 7.919, 14.826], [-6.72, 11.787, 14.091], [-12.358, 12.884, 14.112], [-8.271, 6.825, 14.263], [-4.296, 10.74, 14.819], [-13.048, 8.834, 14.112], [-9.402, 12.372, 14.11], [-15.039, 15.011, 14.055], [-4.645, 13.414, 14.749], [-3.054, 8.566, 14.098], [-9.703, 15.241, 14.104], [-8.684, 9.647, 14.078], [-14.994, 12.192, 14.012], [-6.049, 8.802, 14.296], [-2.241, 12.345, 14.439], [-11.322, 10.598, 14.771], [-7.262, 14.357, 14.702], [-15.467, 6.478, 14.268], [-4.276, 8.926, 16.807], [-15.389, 12.717, 16.7], [-9.842, 11.006, 16.831], [-5.653, 14.742, 16.891], [-14.212, 7.216, 16.546], [-7.116, 10.081, 16.501], [-2.746, 13.818, 16.744], [-12.664, 11.95, 16.768], [-11.571, 6.324, 16.846], [-16.798, 8.28, 16.563], [-6.537, 7.335, 16.562], [-2.276, 10.96, 16.794], [-12.211, 9.13, 16.848], [-7.762, 12.762, 16.743], [-13.378, 14.655, 16.587], [-5.089, 11.929, 16.966], [-3.736, 6.359, 16.612], [-10.552, 13.697, 16.614], [-9.13, 8.291, 16.857], [-14.781, 10.088, 16.541], [-7.697, 8.499, 19.079], [-3.419, 12.165, 19.079], [-13.196, 10.332, 19.079], [-8.919, 13.998, 19.079], [-17.474, 6.665, 19.079], [-4.947, 7.582, 19.079], [-15.946, 11.248, 19.079], [-10.446, 9.415, 19.079], [-6.169, 13.082, 19.079], [-11.669, 14.915, 19.079], [-5.558, 10.332, 19.079], [-1.281, 13.998, 19.079], [-11.058, 12.165, 19.079], [-9.836, 6.665, 19.079], [-15.335, 8.499, 19.079], [-4.03, 14.915, 19.079], [-2.808, 9.415, 19.079], [-12.585, 7.582, 19.079], [-8.308, 11.248, 19.079], [-13.807, 13.082, 19.079], [-2.401, 15.22, 21.394], [-16.455, 9.721, 21.394], [-10.956, 7.888, 21.394], [-6.678, 11.554, 21.394], [-12.178, 13.387, 21.394], [-8.206, 6.971, 21.394], [-3.929, 10.637, 21.394], [-13.706, 8.804, 21.394], [-9.428, 12.47, 21.394], [-14.928, 14.304, 21.394], [-4.54, 13.387, 21.394], [-3.318, 7.888, 21.394], [-10.039, 15.22, 21.394], [-8.817, 9.721, 21.394], [-14.317, 11.554, 21.394], [-6.067, 8.804, 21.394], [-1.79, 12.47, 21.394], [-11.567, 10.637, 21.394], [-7.289, 14.304, 21.394], [-15.844, 6.971, 21.394]]}, "structure_relaxed_by_DFT": {"cell_angstrom": [[3.055, 9.166, 0.0], [-15.277, 0.0, 0.0], [0.0, 0.0, 26.894]], "elements": ["C", "C", "C", "C", "C", "C", "C", "C", "C", "C", "C", "C", "C", "C", "C", "Ti", "Ti", "Ti", "Ti", "Ti", "Ti", "Ti", "Ti", "Ti", "Ti", "Ti", "Ti", "Ti", "Ti", "Ti", "C", "C", "C", "C", "C", "C", "C", "C", "C", "C", "C", "C", "C", "C", "C", "Ti", "Ti", "Ti", "Ti", "Ti", "Ti", "Ti", "Ti", "Ti", "Ti", "Ti", "Ti", "Ti", "Ti", "Ti", "C", "C", "C", "C", "C", "C", "C", "C", "C", "C", "C", "C", "C", "C", "C", "Ti", "Ti", "Ti", "Ti", "Ti", "Ti", "Ti", "Ti", "Ti", "Ti", "Ti", "Ti", "Ti", "Ti", "Ti", "C", "C", "C", "C", "C", "C", "C", "C", "C", "C", "C", "C", "C", "C", "C", "Ti", "Ti", "Ti", "Ti", "Ti", "Ti", "Ti", "Ti", "Ti", "Ti", "Ti", "Ti", "Ti", "Ti", "Ti", "Pt", "Pt", "Pt", "Pt", "Pt", "Pt", "Pt", "Pt", "Pt", "Pt", "Pt", "Pt", "Pt", "Pt", "Pt", "Sn", "Sn", "Sn", "Sn", "Sn", "Pt", "Pt", "Pt", "Pt", "Pt", "Pt", "Pt", "Pt", "Pt", "Pt", "Pt", "Pt", "Pt", "Pt", "Pt", "Sn", "Sn", "Sn", "Sn", "Sn", "Pt", "Pt", "Pt", "Pt", "Pt", "Pt", "Pt", "Pt", "Pt", "Pt", "Pt", "Pt", "Pt", "Pt", "Pt", "Sn", "Sn", "Sn", "Sn", "Sn", "Pt", "Pt", "Pt", "Pt", "Pt", "Pt", "Pt", "Pt", "Pt", "Pt", "Pt", "Pt", "Pt", "Pt", "Pt", "Sn", "Sn", "Sn", "Sn", "Sn"], "positions_angstrom": [[-10.693, 1.527, 5.5], [-10.693, 4.582, 5.5], [-10.693, 7.637, 5.5], [-7.638, 1.527, 5.5], [-7.638, 4.582, 5.5], [-7.638, 7.637, 5.5], [-4.583, 1.527, 5.5], [-4.583, 4.582, 5.5], [-4.583, 7.637, 5.5], [-1.527, 1.527, 5.5], [-1.527, 4.582, 5.5], [-1.527, 7.637, 5.5], [-13.749, 1.527, 5.5], [-13.749, 4.582, 5.5], [1.528, 7.637, 5.5], [-9.166, 9.166, 5.599], [-12.221, 3.055, 5.599], [-12.221, 6.11, 5.599], [-6.11, 9.166, 5.599], [-9.166, 3.055, 5.599], [-9.166, 6.11, 5.599], [-3.055, 9.166, 5.599], [-6.11, 3.055, 5.599], [-6.11, 6.11, 5.599], [0.0, 9.166, 5.599], [-3.055, 3.055, 5.599], [-3.055, 6.11, 5.599], [-12.221, 9.166, 5.599], [0.0, 3.055, 5.599], [0.0, 6.11, 5.599], [-12.221, 0.0, 7.687], [-12.221, 3.055, 7.687], [-12.221, 6.111, 7.687], [-9.166, 0.0, 7.687], [-9.166, 3.055, 7.687], [-9.166, 6.111, 7.687], [-6.111, 0.0, 7.687], [-6.111, 3.055, 7.687], [-6.111, 6.111, 7.687], [-3.055, 0.0, 7.687], [-3.055, 3.055, 7.687], [-3.055, 6.111, 7.687], [0.0, 0.0, 7.687], [0.0, 3.055, 7.687], [0.0, 6.111, 7.687], [-10.694, 1.528, 7.687], [-10.694, 4.583, 7.687], [-10.694, 7.638, 7.687], [-7.638, 1.528, 7.687], [-7.638, 4.583, 7.687], [-7.638, 7.638, 7.687], [-4.583, 1.528, 7.687], [-4.583, 4.583, 7.687], [-4.583, 7.638, 7.687], [-1.528, 1.528, 7.687], [-1.528, 4.583, 7.687], [-1.528, 7.638, 7.687], [-13.749, 1.528, 7.687], [1.528, 4.583, 7.687], [1.528, 7.638, 7.687], [-10.688, 1.527, 9.816], [-10.688, 4.59, 9.86], [-10.688, 7.638, 9.884], [-7.632, 1.531, 9.859], [-7.64, 4.579, 9.876], [-7.641, 7.629, 9.839], [-4.587, 1.524, 9.844], [-4.579, 4.577, 9.828], [-4.58, 7.634, 9.83], [-1.522, 1.519, 9.851], [-1.523, 4.577, 9.813], [-1.537, 7.64, 9.817], [-13.753, 1.526, 9.86], [1.527, 4.584, 9.832], [1.532, 7.642, 9.824], [-12.225, -0.006, 9.836], [-12.228, 3.063, 9.824], [-12.216, 6.116, 9.836], [-9.152, -0.004, 9.804], [-9.159, 3.059, 9.839], [-9.157, 6.116, 9.828], [-6.116, -0.004, 9.829], [-6.114, 3.051, 9.817], [-6.109, 6.099, 9.836], [-3.062, 0.008, 9.824], [-3.05, 3.043, 9.824], [-3.058, 6.105, 9.81], [-0.007, -0.007, 9.834], [-0.001, 3.056, 9.823], [-0.003, 6.107, 9.791], [-12.207, 0.026, 12.033], [-12.241, 3.078, 12.023], [-12.251, 6.109, 12.024], [-9.148, -0.019, 11.977], [-9.17, 3.039, 12.054], [-9.146, 6.122, 12.167], [-6.124, -0.029, 12.041], [-6.072, 3.046, 12.03], [-6.057, 6.092, 12.004], [-3.088, 0.006, 11.995], [-3.028, 3.032, 11.958], [-3.038, 6.076, 11.988], [-0.025, -0.004, 12.101], [-0.004, 3.082, 12.026], [-0.028, 6.145, 11.938], [-10.672, 1.512, 11.862], [-10.71, 4.57, 11.921], [-10.677, 7.632, 12.022], [-7.634, 1.522, 11.974], [-7.614, 4.575, 12.003], [-7.606, 7.659, 11.911], [-4.597, 1.534, 11.926], [-4.558, 4.561, 11.897], [-4.575, 7.62, 11.918], [-1.528, 1.509, 11.96], [-1.52, 4.581, 11.879], [-1.543, 7.62, 11.878], [-13.737, 1.538, 11.918], [-13.772, 4.598, 11.926], [1.495, 7.62, 11.882], [-2.652, 15.241, 14.068], [-15.705, 9.21, 14.033], [-10.7, 7.916, 14.842], [-6.702, 11.806, 14.086], [-12.342, 12.8, 14.073], [-8.284, 6.869, 14.297], [-4.202, 10.792, 14.741], [-13.067, 8.841, 14.112], [-9.376, 12.374, 14.12], [-15.075, 14.983, 14.042], [-4.642, 13.444, 14.762], [-3.066, 8.561, 14.073], [-9.669, 15.238, 14.088], [-8.706, 9.667, 14.078], [-14.988, 12.156, 14.004], [-5.995, 8.836, 14.286], [-2.206, 12.455, 14.445], [-11.297, 10.562, 14.784], [-7.235, 14.369, 14.702], [-15.482, 6.426, 14.228], [-4.267, 8.944, 16.761], [-15.385, 12.72, 16.667], [-9.826, 11.06, 16.823], [-5.646, 14.758, 16.894], [-14.238, 7.27, 16.477], [-7.121, 10.074, 16.433], [-2.741, 13.833, 16.734], [-12.673, 11.988, 16.734], [-11.632, 6.32, 16.816], [-16.796, 8.327, 16.491], [-6.524, 7.336, 16.562], [-2.284, 10.983, 16.783], [-12.221, 9.154, 16.844], [-7.748, 12.771, 16.712], [-13.386, 14.696, 16.569], [-5.095, 11.895, 16.93], [-3.74, 6.373, 16.613], [-10.603, 13.731, 16.618], [-9.142, 8.304, 16.856], [-14.777, 10.107, 16.522], [-7.706, 8.529, 19.053], [-3.429, 12.196, 19.053], [-13.206, 10.362, 19.053], [-8.928, 14.029, 19.053], [-17.483, 6.696, 19.053], [-4.957, 7.612, 19.053], [-15.956, 11.279, 19.053], [-10.456, 9.446, 19.053], [-6.179, 13.112, 19.053], [-11.678, 14.945, 19.053], [-5.568, 10.362, 19.053], [-1.29, 14.029, 19.053], [-11.067, 12.196, 19.053], [-9.845, 6.696, 19.053], [-15.345, 8.529, 19.053], [-4.04, 14.945, 19.053], [-2.818, 9.446, 19.053], [-12.595, 7.612, 19.053], [-8.317, 11.279, 19.053], [-13.817, 13.112, 19.053], [-2.41, 15.251, 21.368], [-16.465, 9.751, 21.368], [-10.965, 7.918, 21.368], [-6.688, 11.584, 21.368], [-12.188, 13.418, 21.368], [-8.216, 7.001, 21.368], [-3.938, 10.668, 21.368], [-13.715, 8.835, 21.368], [-9.438, 12.501, 21.368], [-14.937, 14.334, 21.368], [-4.549, 13.418, 21.368], [-3.327, 7.918, 21.368], [-10.049, 15.251, 21.368], [-8.827, 9.751, 21.368], [-14.326, 11.584, 21.368], [-6.077, 8.835, 21.368], [-1.799, 12.501, 21.368], [-11.576, 10.668, 21.368], [-7.299, 14.334, 21.368], [-15.854, 7.001, 21.368]]}, "notes_on_the_results": {"warnings": ["By PET-MAD's energies of known phases, these two would react, by 0.14 eV an atom. This is their contact before any new phase has grown."]}, "run_times": ["search of a film's placings with PET-MAD (200 atoms): 117 s on 16 vCPUs (Intel Xeon).", "r²SCAN+rVV10 relaxation of a slab, 5 runs (80 to 200 atoms): 76 to 2,422 s each on 16 vCPUs (AMD EPYC, Intel Xeon)."]}